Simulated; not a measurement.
{"formula": "HfNBr", "space_group": "R-3m", "property": "electric field gradients and quadrupole couplings", "method": {"name": "r²SCAN+rVV10", "program": "dft", "known_error": "In our tests on 74 crystals, 83 quadrupole couplings of various elements lay typically 10% from the measured ones, and within 25% four times in five, though small ones can be far off."}, "notes": ["The gradients are for atoms at rest. Vzz is the tensor's principal value of largest size. A coupling is the size of eQVzz/h, for the isotope's tabulated quadrupole moment Q (Stone, IAEA, INDC(NDS)-0833, 2021).", "Spin–orbit coupling is left out, which can move the gradients at and beside Hf. In our tests it moved some heavy elements' by next to nothing, and Bi's in Bi₂Se₃ by over half.", "The remaining notes are on the crystal's structure and ground state.", "The gap in r²SCAN+rVV10 is typically 20 to 30% too narrow, by our tests."], "structure": {"cell": {"a": 3.603, "c": 29.341}, "sites": [["Hf", "6c", 0, 0, 0.2107], ["N", "6c", 0, 0, 0.1373], ["Br", "6c", 0, 0, 0.3887]], "relaxed_in": "r²SCAN+rVV10", "starting_structure": "a calculated one from the Materials Project"}, "values": {"sites": {"Hf": {"Vzz_1e21_V_per_m2": 10.5, "asymmetry": 0.0, "isotope": "177Hf", "quadrupole_coupling_size_MHz": 857, "highest_NQR_line_MHz": 184}, "N": {"Vzz_1e21_V_per_m2": -0.94, "asymmetry": 0.0, "isotope": "14N", "quadrupole_coupling_size_MHz": 0.465, "highest_NQR_line_MHz": 0.349}, "Br": {"Vzz_1e21_V_per_m2": 7.6, "asymmetry": 0.0, "Vzz_axis": "along c", "isotope": "79Br", "quadrupole_coupling_size_MHz": 56.8, "highest_NQR_line_MHz": 28.4}}}, "ground_state": {"method": "r²SCAN+rVV10", "program": "dft", "energy_above_hull_meV_per_atom": 0, "magnetic_order": "none"}, "notes_on_the_results": {"notes": ["By Löwdin's projections, Br's p orbital along the axis of Vzz holds 1.75 electrons, and the two across it 1.79 each on average. These counts move charge from anions to cations, so they compare only between sites with like neighbours, and to about 0.03 electron. In our tests an imbalance of under 0.2 electron followed the gradient poorly."]}, "run_times": {"this_property": ["r²SCAN+rVV10 single point with electric field gradients (6 atoms, 432 k-points): 9 s on 4 vCPUs (AMD EPYC).", "r²SCAN+rVV10 single point (6 atoms, 432 k-points): 10 s on 4 vCPUs (AMD EPYC).", "Together these used 76 vCPU-seconds."]}}